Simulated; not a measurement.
{"step": "cyclo[C(CH2)CHCHCHCH]* + O* → cyclo[C(CH)CHCHCHCH]* + OH*", "face": "Ir(211)", "about": "Part of a network of reactions for the thermal atomic layer deposition of Ir on itself. The slab was cut from the crystal at rev-vdW-DF2's lattice (a = 3.859 Å), and is 8.5 Å thick, with its lowest 50% of atoms held. It has (111) terraces three atoms wide, between (100) steps. In rev-vdW-DF2's tests of this slab with Cl, CO and an adatom, a finer k-mesh than the energies' moved an energy of adsorption by up to 0.008 eV (0.4%), a wider cell (where the site was the same) by 0.009 eV (0.5%), and more held layers by 0.02 eV (1.2%), where the percentages are of those energies' mean size.", "method": "Plane-wave PAW DFT in our DFT code. rev-vdW-DF2 made the structures and vibrations, from starts that learned potentials proposed, and r²SCAN+rVV10, optB88-vdW and RPBE are single points on those structures. optB88-vdW is close kin to rev-vdW-DF2, so their agreement shows little, and RPBE has no dispersion, so it binds large fragments too weakly. A star marks what is adsorbed. Each fragment is alone in its cell on a clean face, where a film that grows is crowded and rough. Energies are electronic, with no zero-point energy unless they say so. The slab is Ir72, with its lowest 36 atoms held, in a cell of 1.09 nm² by 25 Å, with a dipole correction. Its k-mesh is 2×2 shifted for structures and 3×3 shifted for energies, which are extrapolated from a Gaussian smearing of 0.2 eV. Each energy had a search for lower electronic states. rev-vdW-DF2's also tested for a magnet, and the other methods have spin only where it found one. Wavenumbers are with the slab held still, so by the reduced mass the stretch of a bond to one of its atoms is too low, by up to about half where that atom is much the lighter. Reactants and products are each at their lowest found, and apart, from runs that aren't among those timed here. Atoms count as bonded within 1.22 times the sum of their covalent radii plus 0.1 Å, and hollows of different stacking aren't told apart.", "search": "The learned potential PET-MAD began 18 scans and 40 guesses with the bonds half made, and refined the lowest, which it also tried at 24 other places. Another learned potential climbed from 32 copies of the lowest tops. DFT tried 3 of the lowest paths, and a lower one may exist. Moves between sites and conformers are taken to be faster than the step. One calculator jumped between all these structures, which is the likely cause of any warning on its trajectory's energy.", "known_errors": ["Against 15 barriers of small molecules on Ru, Rh, Ir and NiAl, derived from measurements (three are those of functionals that match molecular beams, one of them RPBE), the mean absolute error was 0.41 eV (46% of the mean size) in rev-vdW-DF2, 0.50 (55%) in r²SCAN+rVV10, 0.35 (39%) in optB88-vdW and 0.16 (18%) in RPBE. On average rev-vdW-DF2 put the 7 from the gas 0.56 eV (77%) too low, the 5 splittings on the surface 0.29 eV (31%) too low and the 3 recombinations 0.28 eV (22%) too high. In rev-vdW-DF2, 29 differences between them of over 0.2 eV (0.87 on average) were 58% off, and 86% had the right sign. So rev-vdW-DF2 missed our pass mark (0.2 eV and 25%, with differences under 50% off and 85% right in sign). RPBE met it. Trends between faces are barely tested. No measured case had a halogen, a precursor or a large ligand, or was on Mo or a silicide.", "A random 162 steps were searched again on PET-MAD alone, about three times as hard and from another seed. In rev-vdW-DF2 its top was over 0.1 eV lower (about 14% of a typical barrier) in 24, and that much higher in 11. Only 10 of the lower ones were converged saddles that lead to the products, and those were at most 0.5 eV lower.", "As a test of the program alone, VASP made r²SCAN+rVV10 single points on the same structures for 1099 steps of smaller fragments without spin. Its barriers differed from our DFT code's by a mean 0.004 eV (0.6% of their mean size), and by at most 0.03."], "outcome": "The top is a saddle that was converged on DFT's forces, with a negative curvature along its mode. DFT relaxations from its two sides gave the structures before and after it. Those could stop at 0.05 eV/Å, so either may be a shelf and no true minimum.", "top_above_the_reactants_eV": {"rev-vdW-DF2": 1.67, "r²SCAN+rVV10": 1.76, "optB88-vdW": 1.73, "RPBE": 1.9, "range": "0.23 eV, 13% of their mean size (0.09 eV without RPBE)"}, "reaction_energy_eV": {"rev-vdW-DF2": 0.43, "r²SCAN+rVV10": 0.37, "optB88-vdW": 0.49, "RPBE": 0.57, "range": "0.20 eV, 43% of their mean size (0.12 eV without RPBE)", "signs": "agree"}, "rates": {"about": "By transition-state theory, at kT/h over the highest in free energy of the top and the two sides, with no tunnelling, diffusion or count of equivalent paths. Where two fragments meet, a constant is per site, and is to be multiplied by both coverages. The adsorbate's atoms vibrate harmonically on a rigid slab, with imaginary modes and those under 50 cm⁻¹ raised to that, which understates the entropy of what is loosely bound.", "°C": [200, 300, 400], "forward": {"rev-vdW-DF2_zero_point_change_to_the_top_eV": -0.18, "rev-vdW-DF2_prefactor_over_the_top_at_300_°C_per_s": "4.3e+12", "log10_rate_constant_per_s": {"rev-vdW-DF2": [-3.3, -0.5, 1.5], "r²SCAN+rVV10": [-4.2, -1.2, 0.9], "optB88-vdW": [-3.9, -1.0, 1.1], "RPBE": [-5.7, -2.5, -0.2], "range": [2.4, 2.0, 1.7], "range_without_RPBE": [0.9, 0.7, 0.6]}}, "backward": {"rev-vdW-DF2_zero_point_change_to_the_top_eV": -0.16, "rev-vdW-DF2_prefactor_over_the_top_at_300_°C_per_s": "7.1e+12", "log10_rate_constant_per_s": {"rev-vdW-DF2": [1.3, 3.3, 4.8], "r²SCAN+rVV10": [-0.3, 2.0, 3.7], "optB88-vdW": [1.4, 3.4, 4.8], "RPBE": [0.3, 2.5, 4.1], "range": [1.7, 1.4, 1.1], "range_without_RPBE": [1.7, 1.4, 1.1]}}}, "in_rev-vdW-DF2": {"apart": {"cyclo[C(CH2)CHCHCHCH]*": "C to 1 Ir (×5)", "O*": "O to 2 Ir", "cyclo[C(CH)CHCHCHCH]*": "C to 2 Ir; C to 1 Ir (×5)", "OH*": "O to 2 Ir"}, "along_the_path": {"before": {"eV_against_the_top_on_the_structures_mesh": -1.59, "parting_C1–H2_Å": 1.09, "forming_H2–O13_Å": 2.63, "bonded": "C to 1 Ir (×5); O to 2 Ir"}, "top": {"eV_against_the_top_on_the_structures_mesh": 0.0, "parting_C1–H2_Å": 1.67, "forming_H2–O13_Å": 1.11, "bonded": "C to 1 Ir (×5); O to 2 Ir"}, "after": {"eV_against_the_top_on_the_structures_mesh": -1.05, "parting_C1–H2_Å": 3.89, "forming_H2–O13_Å": 0.98, "bonded": "C to 2 Ir; C to 1 Ir (×5); O to 2 Ir"}}, "at_the_top": {"bonds_to_the_slab_Å": {"C1–Ir(s)": [2.06], "C5–Ir(s)": [2.14], "C7–Ir(s)": [2.16], "C9–Ir(s)": [2.41], "C11–Ir(s)": [2.13], "O13–Ir(s)": [2.05, 2.08]}, "own_bonds_Å": {"C1–C4": 1.44, "C4–C5": 1.48, "C5–C7": 1.51, "C7–C9": 1.46, "C4–C11": 1.48, "C9–C11": 1.45}, "bader_charge_e": -0.84, "bader_charges_e": {"C1": -0.28, "C4": -0.04, "C5": -0.1, "C7": -0.1, "C9": -0.1, "C11": -0.12, "O13": -0.93}, "work_function_eV": {"clean": 5.53, "with_it": 4.73}, "d_band_centre_of_the_bonded_atoms_when_clean_eV": -2.03, "largest_move_of_a_slab_atom_Å": 0.14, "wavenumbers_cm-1": "666i 95 160 175 269 289 303 380 418 433 482 594 599 630 677 747 783 809 832 870 877 914 957 979 1010 1024 1118 1156 1160 1231 1234 1294 1311 1355 2963 3043 3052 3071 3125", "structure_Å": "C1 0.00 0.00 1.30; H2 -1.04 -1.31 1.25; H3 0.79 -0.45 1.92; C4 -0.35 1.36 1.61; C5 -1.64 2.05 1.43; H6 -2.56 1.51 1.68; C7 -1.47 3.49 1.84; H8 -2.22 3.96 2.47; C9 -0.05 3.66 2.14; H10 0.37 4.52 2.65; C11 0.63 2.38 2.05; H12 1.54 2.13 2.59; O13 -1.66 -2.22 1.29; Ir(s) 0.62 0.43 -0.62; Ir(s) -1.53 2.20 -0.71; Ir(s) -1.23 4.73 0.08; Ir(s) 1.03 3.05 0.06; Ir(s) -3.30 -2.11 0.06; Ir(s) -1.15 -3.83 0.08"}}, "run_times": ["a search for a fragment's poses with the learned potential PET-MAD (84 atoms): 510 s on 16 vCPUs (Intel Xeon).", "a search for a step's saddles with the learned potential PET-MAD (85 atoms): 542 s on 16 vCPUs (Intel Xeon).", "rev-vdW-DF2 search for a saddle and its ends in our DFT code, with the learned potential PET-MAD choosing the steps, 2 runs (85 atoms): 560 to 678 s each on 16 vCPUs (AMD EPYC).", "rev-vdW-DF2 relaxation of a slab in our DFT code (72 atoms): 37 s on 16 vCPUs (AMD EPYC).", "rev-vdW-DF2 single point on a slab in our DFT code, with a search for lower electronic states, 3 runs (72 to 85 atoms): 23 to 758 s each on 16 vCPUs (AMD EPYC, Intel Xeon).", "r²SCAN+rVV10 single point on a slab in our DFT code, with a search for lower electronic states, 2 runs (72 to 85 atoms): 120 to 567 s each on 16 vCPUs (AMD EPYC, Intel Xeon).", "optB88-vdW single point on a slab in our DFT code, with a search for lower electronic states, 2 runs (72 to 85 atoms): 48 to 61 s each on 16 vCPUs (AMD EPYC).", "RPBE single point on a slab in our DFT code, with a search for lower electronic states, 2 runs (72 to 85 atoms): 37 to 57 s each on 16 vCPUs (AMD EPYC).", "searches for saddles and their ends with a learned potential, and not DFT (85 atoms): 23 s on one shared H100.", "rev-vdW-DF2 force constants of an adsorbate by finite differences in our DFT code, 3 runs (85 atoms): 420 to 1,320 s each on 16 vCPUs (AMD EPYC, Intel Xeon)."]}